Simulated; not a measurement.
{"formula": "Sc4Ge2O", "space_group": "I4/mmm", "property": "magnetic ground state among collinear orders", "method": {"name": "r²SCAN", "program": "dft", "known_error": "On metals with no moment on V to Ni or in an f shell in our tests, it told rightly whether a magnet has a net moment or is an antiferromagnet in 4 of 7, gave moments to 7 of 18 that have no magnetic order, and made weak magnets' moments several times too large."}, "notes": ["The moments are spins alone, and a site's is that within a sphere whose radius is about 0.4 of its atom's shortest bond.", "A label such as Sc1 counts that element's sites, in the structure's order.", "The polarisation is averaged over about 0.1 eV.", "r²SCAN can give a metal moments that are too large, or that the real one lacks, and can choose the wrong order."], "caution": "Some of these results are doubtful; see the notes after them.", "values": {"magnetic_order": "ferromagnetic", "kind_of_order_is_decided_in_this_method": true, "net_moment_μB_per_formula_unit": 1.63, "magnetisation_T": 0.15, "site_moments_μB": {"Sc1": 0.14, "Sc2": 0.29, "Ge": -0.04}, "spin_polarisation_at_fermi_level_percent": 38, "list_of_orders": [{"order": "parallel spins", "energy_meV_per_magnetic_atom": 0}, {"order": "spins opposed in none of the Sc2–Sc2 pairs at 3.71 Å and all at 5.08 Å", "energy_meV_per_magnetic_atom": 40}, {"order": "spins opposed in half of the Sc2–Sc2 pairs at 3.71 Å and all at 5.08 Å (0.2 μB on Sc)", "energy_meV_per_magnetic_atom": 42}, {"order": "no moments", "energy_meV_per_magnetic_atom": 49}]}, "structure": {"cell": {"a": 4.156, "c": 14.692}, "sites": [["Sc", "4c", 0, 0.5, 0], ["Sc", "4e", 0, 0, 0.1728], ["Ge", "4e", 0, 0, 0.3618], ["O", "2a", 0, 0, 0]], "relaxed_in": "r²SCAN", "starting_structure": "a calculated one from the Alexandria database"}, "ground_state": {"method": "r²SCAN", "program": "dft", "energy_above_hull_meV_per_atom": 99}, "notes_on_the_results": {"notes": ["By their coarse meshes of k-points, the list's energies can be several meV off.", "The pairs that O bridges at over 140° are Sc–O–Sc at 5.08 Å (180°).", "This is the lowest state found from nine collinear starts. The list's distances and energies, per magnetic atom, are from rougher runs with fewer k-points, on the structure relaxed from parallel spins. With the full k-points, and relaxed only where that promised a gain, the best other state lies 40 meV per magnetic atom higher. The atoms that count as magnetic here are half of the Sc."]}}